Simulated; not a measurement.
{"film": "amorphous In–Ga oxide (In:Ga = 1:2)", "defect": "one added H", "method": "Plane-wave PAW DFT in VASP 6.6.1, with the potentials In_d, Ga_d_GW, Zn, O and H, at 450 eV, in a periodic amorphous cell of about 72 metal atoms, made self-consistent at the one k-point (¼, ¼, ¼). Each run begins with a rough one in PBEsol, which in a charged cell gives a BRMIX warning, as it starts from neutral atoms. Every run is a single point at a structure that r²SCAN relaxed in our DFT code, in a cell that a learned potential had quenched. A defect's structure is a minimum from a search about one site. It needn't be the lowest there, nor its charge the stable one. The cell has one defect for about 100 O, and a uniform background cancels any charge. Its O are matched to the perfect film's by the least movement, which also names any vacant site, and a distance from the defect is from the nearest of that site and its H. r²SCAN and LAK are meta-GGAs, and HSE06 is a screened hybrid. A quadrupole coupling, as NMR sees it, is C_Q = eQV_zz/h, where V_zz is the largest principal value in size of the electric field gradient at the nucleus, with the atoms at rest and no spin. η is that tensor's asymmetry, from 0 to 1, and near 1 the sign of C_Q means little. Q is 2.85783 for ²H, −25.58 for ¹⁷O, 772 for ¹¹⁵In, 107 for ⁷¹Ga and 122 for ⁶⁷Zn, in mb (Pyykkö, Mol. Phys. 116, 1328, 2018), the last good to 8%. The cores are frozen, so their polarisation is left out. The atoms described are any H, any hydroxyl's O, the nearest metal to any H on metal and, where electrons are trapped, the nearby metal or pair of metals whose spheres gain most s electrons in r²SCAN. Beside an H, those must also match the metals that hold the electrons in our DFT code. If that leaves no O or no metal, the most changed one is added, which is that within 4 Å whose 1s level the defect moves most, up or down. In, Ga and Zn count as bonded to O within 2.65, 2.35 and 2.5 Å, and to H within 2.45, 2.2 and 2.25, and H to O within 1.3.", "film's_making": "The film is modelled by 8 cubic, periodic and stoichiometric cells of 180 atoms, with no surface and no hydrogen of their own. A learned potential cooled each from a melt, at 10 K/ps from 1,900 to 700 K, at no pressure. r²SCAN relaxed the cells to zero pressure, though a cube keeps a shear stress of about 1 GPa, and aged them: it put a vacancy (neutral, and +2) or a proton at each O, or a hydride beside each metal atom, relaxed, undid that and relaxed again, and kept any form that was over 0.04 eV lower with no O–O or metal–metal bond. A wider search can still find lower ones. A sputtered or ALD film isn't made so, and its structure may differ.", "known_errors": "Against PySCF's r²SCAN with all electrons in 11 small molecules, the gradients at In, Ga and Zn were on average 10 to 12% too small with the usual potentials, and 2 to 4% with semicore ones, which free the next s and p shells. With either they were about 4% too small at O, and 3% too large at H. In four cells of amorphous InGaZnO₄, semicore potentials raised In's by 10%, Ga's by 9% and Zn's by 4%. No value here is corrected for that. In five defects' cells with the usual potentials, a cutoff of 600 eV or four k-points moved an element's in r²SCAN by under 1% on average. No larger cell was tried, and no second code has repeated a film.", "lab_check": "Against seven measured couplings of Zn, Ga and O in crystalline oxides and hydroxides, r²SCAN's median miss was 20%, which misses our bar of 15%, LAK's 20% and HSE06's 18%. r²SCAN's were 20 to 26% too small at three Ga, 43% at the one Zn, and up to 17% too large at three O. With semicore potentials, which we tried afterwards, its median miss was 18%. We found none at In or H, or in a film.", "series": "Quadrupole couplings: added H atoms in amorphous In–Ga oxide (In:Ga = 1:2)", "cell": {"name": "cell 2, site 166", "atoms_with_no_defect": "In24 Ga48 O108", "side_Å": 13.1, "film's_density_g/cm³": 5.82}, "charge": "−1", "hydrogen_is": "H on metal", "atoms_within_4_Å_of_the_defect_or_described_below,_by_their_numbers_in_this_cell,_xyz_in_Å": "H 180: 0.00 0.00 0.00; Ga 43: -0.79 -0.76 1.08; Ga 56: 0.88 -0.59 -1.78; O 82: -0.97 -0.47 -1.99; O 166: 2.17 -1.04 -0.29; O 140: 1.64 1.18 -1.51; O 138: -1.23 0.71 2.12; O 96: -0.80 2.53 -0.60; O 169: 1.81 1.48 1.42; In 23: -0.18 2.37 1.40; O 88: 0.37 -1.88 2.00; Ga 51: 2.67 0.73 0.01; In 17: -2.11 1.19 -1.65; O 142: -2.39 -1.65 0.77; Ga 60: 0.61 2.67 -1.79; Ga 48: 2.15 -2.00 1.53; O 95: 1.26 -2.43 -2.05; O 159: -3.40 1.28 -0.02; O 108: 1.02 -0.08 -3.73; O 103: 3.39 -0.61 2.00", "about_this_form": ["This form came from a search for H on metal, which usually isn't the lowest at this charge: in r²SCAN a hydroxyl beside a metal–metal bond is often lower."], "nuclei": [{"nucleus": "²H of atom 180", "is": "an H on metal", "neighbours_(and_how_many_O_each_metal_has)": "Ga at 1.53 Å (3 O), Ga at 2.08 Å (5 O); nearest O at 2.26 and 2.42 Å", "C_Q_MHz": {"r²SCAN": 0.089, "LAK": 0.093, "HSE06": 0.09}, "η": {"r²SCAN": 0.15, "LAK": 0.14, "HSE06": 0.16}}, {"nucleus": "¹⁷O of atom 82", "is": "the most changed O within 4 Å", "neighbours_(and_how_many_O_each_metal_has)": "Ga at 1.86 Å (5 O), In at 2.04 Å (5 O), In at 2.14 Å (6 O); H at 2.26 Å", "from_the_defect_Å": 2.26, "in_the_perfect_film": "Ga at 1.87 Å (5 O), Ga at 1.88 Å (4 O), In at 2.14 Å (6 O)", "moved_from_there_Å": 0.99, "in_the_perfect_film_in_r²SCAN": {"C_Q_MHz": 5.37, "η": 0.21}, "C_Q_MHz": {"r²SCAN": 5.92, "LAK": 5.61, "HSE06": 6.13}, "η": {"r²SCAN": 0.49, "LAK": 0.5, "HSE06": 0.49}}, {"nucleus": "⁷¹Ga of atom 43", "is": "the nearest metal to an H on metal", "neighbours": "O at 1.85, 1.86 and 1.86 Å; H at 1.53 Å; nearest metal Ga at 2.94 Å", "from_the_defect_Å": 1.53, "in_the_perfect_film": "O at 1.85, 1.85, 1.87 and 1.88 Å; nearest metal Ga at 2.93 Å", "moved_from_there_Å": 0.32, "in_the_perfect_film_in_r²SCAN": {"C_Q_MHz": 9.6, "η": 0.73}, "C_Q_MHz": {"r²SCAN": -16.6, "LAK": -16.5, "HSE06": -16.9}, "η": {"r²SCAN": 0.52, "LAK": 0.51, "HSE06": 0.51}}], "other_atoms_within_4_Å": {"columns": "the atom (and its neighbours), its distance from the defect in Å, C_Q in MHz in the perfect film in r²SCAN, the same here in r²SCAN, LAK and HSE06, and η here in r²SCAN", "rows": ["Ga 56 (5 O and 1 H, was 5 O) 2.08 -11.0 19.8 20.1 20.4 0.31", "O 166 (Ga4) 2.42 1.91 1.98 1.88 2.06 0.51", "O 140 (Ga3) 2.52 4.90 5.00 4.74 5.15 0.47", "O 138 (In2Ga) 2.55 6.37 5.44 4.99 5.72 0.50", "O 96 (In2Ga) 2.73 4.67 4.39 4.03 4.61 0.37", "O 169 (InGa2) 2.74 5.87 5.94 5.53 6.15 0.40", "In 23 (5 O) 2.75 -194 -135 -134 -141 0.70", "O 88 (Ga3) 2.77 6.54 5.57 5.16 5.80 0.52", "Ga 51 (4 O) 2.77 -22.6 -20.6 -20.7 -21.3 0.72", "In 17 (5 O, was 6 O) 2.93 166 -237 -234 -249 0.90", "O 142 (InGa2) 3.01 5.14 5.22 4.87 5.44 0.69", "Ga 60 (4 O) 3.27 -12.1 13.6 13.7 14.1 0.67", "Ga 48 (5 O) 3.31 9.1 10.6 10.9 11.1 0.96", "O 95 (Ga3) 3.42 4.35 4.22 3.91 4.38 0.24", "O 159 (In4) 3.63 2.48 2.62 2.49 2.71 0.41", "O 108 (Ga3) 3.87 6.08 5.63 5.33 5.79 0.66", "O 103 (InGa2) 3.99 -3.16 -3.42 -3.29 -3.49 0.69"]}, "run_times": ["r²SCAN ground state, with core levels and field gradients, in VASP, 2 runs (180 to 181 atoms): 423 to 780 s each on 16 vCPUs (AMD EPYC).", "LAK ground state, with core levels and field gradients, in VASP (181 atoms): 788 s on 16 vCPUs (Intel Xeon).", "HSE06 ground state, with core levels and field gradients, in VASP (181 atoms): 3,425 s on 16 vCPUs (AMD EPYC)."]}